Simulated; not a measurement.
{"series": "Ru in place of Al at the asymmetric 52.2° boundary (3 -4 0)/(2 -11 10) (Σ75) of RuAl (CsCl type)", "what_changes": "the coverage", "about": "These values are gathered from the members' own records, and the series may have further members that aren't given here. A pair of members is compared in the methods that have both. The methods disagree on it if two put it in opposite orders, each by more than any stated margin, and it's otherwise too close to tell if one is within that margin. Signs are counted likewise. A percentage is null where the mean size is within the margin. Agreement between methods doesn't show that they're right.", "quantities": [{"quantity": "the added specific resistance at 300 K, in fΩ m²", "methods_and_checks": ["Plane-wave DFT, of one flat boundary in a small repeat, which r²SCAN relaxed from learned potentials' proposals. Clean, it has about 1.3 fΩ m² in r²SCAN. A resistance is from the Landauer transmission, and leaves out the perfect crystals' ballistic one. We found no usable measurement of what a known amount of an impurity adds to a boundary's resistance. On elemental metals' clean boundaries this method missed its lab check, as in earlier studies, since real polycrystals resisted up to several times as much. These energies haven't been compared with measurements."], "members": [{"member": "1.5 per nm²", "note": "The added resistance includes any change of the host's own form, which wasn't told apart from the guests' effect. Moments lower the guest's cell of the bulk by 0.44 eV in r²SCAN (with up to 1.4 μB), 0.11 eV in PBEsol (with up to 1.2 μB) and 0.19 eV in RPBE (with up to 1.3 μB). Every method finds them, so they may well be real. The energy takes that state, unrelaxed, but the structure and the resistance are those of the higher state without spin.", "r²SCAN": 0.027, "PBEsol": 0.021, "LAK": 0.032}, {"member": "3.0 per nm²", "note": "The added resistance includes any change of the host's own form, which wasn't told apart from the guests' effect. Moments lower the guest's cell of the bulk by 0.44 eV in r²SCAN (with up to 1.4 μB), 0.11 eV in PBEsol (with up to 1.2 μB) and 0.19 eV in RPBE (with up to 1.3 μB). Every method finds them, so they may well be real. The energy takes that state, unrelaxed, but the structure and the resistance are those of the higher state without spin.", "r²SCAN": 0.243, "PBEsol": 0.211, "LAK": 0.275}, {"member": "5.99 per nm²", "note": "The added resistance includes any change of the host's own form, which wasn't told apart from the guests' effect. Moments lower the guest's cell of the bulk by 0.44 eV in r²SCAN (with up to 1.4 μB), 0.11 eV in PBEsol (with up to 1.2 μB) and 0.19 eV in RPBE (with up to 1.3 μB). Every method finds them, so they may well be real. The energy takes that state, unrelaxed, but the structure and the resistance are those of the higher state without spin.", "r²SCAN": 0.37, "PBEsol": 0.349, "LAK": 0.388}], "agreement": {"margin": 0.02, "all methods": {"on_each_member's_sign": {"agree": 3, "disagree": 0}, "on_each_pair's_order": {"agree": 3, "disagree": 0}}, "PBEsol against r²SCAN": {"on_each_member's_sign": {"agree": 3, "disagree": 0}, "on_each_pair's_order": {"agree": 3, "disagree": 0}, "mean_difference": -0.0197, "mean_absolute_difference_as_percent_of_the_mean_size": 9.2, "mean_absolute_difference_in_changes_between_members_as_percent_of_their_mean_size": 7.6}, "LAK against r²SCAN": {"on_each_member's_sign": {"agree": 3, "disagree": 0}, "on_each_pair's_order": {"agree": 3, "disagree": 0}, "mean_difference": 0.0183, "mean_absolute_difference_as_percent_of_the_mean_size": 8.6, "mean_absolute_difference_in_changes_between_members_as_percent_of_their_mean_size": 7.9}}}, {"quantity": "the segregation energy from the bulk, in eV for each guest, which favours the boundary if negative", "methods_and_checks": ["Plane-wave DFT, of one flat boundary in a small repeat, which r²SCAN relaxed from learned potentials' proposals. Clean, it has about 1.3 fΩ m² in r²SCAN. A resistance is from the Landauer transmission, and leaves out the perfect crystals' ballistic one. We found no usable measurement of what a known amount of an impurity adds to a boundary's resistance. On elemental metals' clean boundaries this method missed its lab check, as in earlier studies, since real polycrystals resisted up to several times as much. These energies haven't been compared with measurements."], "members": [{"member": "1.5 per nm²", "note": "The added resistance includes any change of the host's own form, which wasn't told apart from the guests' effect. Moments lower the guest's cell of the bulk by 0.44 eV in r²SCAN (with up to 1.4 μB), 0.11 eV in PBEsol (with up to 1.2 μB) and 0.19 eV in RPBE (with up to 1.3 μB). Every method finds them, so they may well be real. The energy takes that state, unrelaxed, but the structure and the resistance are those of the higher state without spin.", "r²SCAN": -0.47, "PBEsol": -0.79, "RPBE": -0.63}, {"member": "3.0 per nm²", "note": "The added resistance includes any change of the host's own form, which wasn't told apart from the guests' effect. Moments lower the guest's cell of the bulk by 0.44 eV in r²SCAN (with up to 1.4 μB), 0.11 eV in PBEsol (with up to 1.2 μB) and 0.19 eV in RPBE (with up to 1.3 μB). Every method finds them, so they may well be real. The energy takes that state, unrelaxed, but the structure and the resistance are those of the higher state without spin.", "r²SCAN": -0.44, "PBEsol": -0.75, "RPBE": -0.6}, {"member": "5.99 per nm²", "note": "The added resistance includes any change of the host's own form, which wasn't told apart from the guests' effect. Moments lower the guest's cell of the bulk by 0.44 eV in r²SCAN (with up to 1.4 μB), 0.11 eV in PBEsol (with up to 1.2 μB) and 0.19 eV in RPBE (with up to 1.3 μB). Every method finds them, so they may well be real. The energy takes that state, unrelaxed, but the structure and the resistance are those of the higher state without spin.", "r²SCAN": -0.48, "PBEsol": -0.81, "RPBE": -0.66}], "agreement": {"margin": 0.1, "all methods": {"on_each_member's_sign": {"agree": 3, "disagree": 0}, "on_each_pair's_order": {"agree": 0, "disagree": 0, "too_close_to_tell": 3}}, "PBEsol against r²SCAN": {"on_each_member's_sign": {"agree": 3, "disagree": 0}, "on_each_pair's_order": {"agree": 0, "disagree": 0, "too_close_to_tell": 3}, "mean_difference": -0.32, "mean_absolute_difference_as_percent_of_the_mean_size": 69.1, "mean_absolute_difference_in_changes_between_members_as_percent_of_their_mean_size": null}, "RPBE against r²SCAN": {"on_each_member's_sign": {"agree": 3, "disagree": 0}, "on_each_pair's_order": {"agree": 0, "disagree": 0, "too_close_to_tell": 3}, "mean_difference": -0.167, "mean_absolute_difference_as_percent_of_the_mean_size": 36.0, "mean_absolute_difference_in_changes_between_members_as_percent_of_their_mean_size": null}}}]}